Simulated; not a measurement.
{"formula": "CsLaTe4", "space_group": "P4/nbm", "property": "relaxed structure and formation energy", "method": {"name": "r²SCAN+rVV10", "program": "dft"}, "notes": ["A learned potential took the relaxation's first steps, and DFT finished it. No distortion of lower symmetry was looked for, except any that an order of spins or orbitals brings, so the crystal may be unstable against one.", "The values with spin–orbit coupling rest on a further run, with no atom moved. All the others leave it out.", "The hull is built from a list of measured and predicted phases of these elements, in the same method. Most of those were relaxed by a learned potential and then loosely by DFT, which in a few left the potential's cell as it was.", "The formation energy is relative to bcc Cs, double hcp La and trigonal Te.", "Our list of phases has no other structure of this formula, so none was compared.", "Without spin–orbit coupling, a narrow gap in r²SCAN+rVV10 of a compound of Sb, Te, Hg or Tl can be too wide as well as too narrow."], "values": {"formation_energy_eV_per_atom": -1.216, "energy_above_hull_meV_per_atom": 0, "cohesive_energy_eV_per_atom": 3.72, "band_gap_eV": 0.71, "gap_is_direct": false, "least_direct_gap_eV": 1.43, "density_g_per_cm3": 5.53, "volume_Å3_per_atom": 39.14, "magnetic_order": "none", "formation_energy_with_spin_orbit_eV_per_atom": -1.211, "band_gap_with_spin_orbit_eV": 0.66, "least_direct_gap_with_spin_orbit_eV": 1.31, "dimensions_of_bonding": 3, "is_polar": false, "nearest_neighbours_Å": {"Te–Te": 2.79, "La–Te": 3.33, "Cs–Te": 3.92}, "neighbours": {"Cs": "8 Te at 3.92 Å", "La": "8 Te at 3.33 Å [LaTe₈ square antiprism]", "Te": "1 Te at 2.79 Å, 2 La at 3.33 Å and 2 Cs at 3.92 Å"}, "lowest_mixture_of_other_formulas": [{"formula": "LaTe2", "space_group": "P4bm", "share_of_atoms": 0.5, "formation_energy_eV_per_atom": -1.642, "structure_is_from": "the Materials Project"}, {"formula": "Cs2Te5", "space_group": "Cmcm", "share_of_atoms": 0.292, "formation_energy_eV_per_atom": -0.686, "structure_is_from": "the Materials Project"}, {"formula": "Cs2Te3", "space_group": "Cmc2_1", "share_of_atoms": 0.208, "formation_energy_eV_per_atom": -0.924, "structure_is_from": "the Materials Project"}], "energy_above_that_mixture_meV_per_atom": -3}, "structure": {"origin_choice": 2, "cell": {"a": 7.017, "c": 9.541}, "sites": [["Cs", "2a", 0.25, 0.25, 0], ["La", "2b", 0.25, 0.25, 0.5], ["Te", "8m", 0.1093, 0.8907, 0.2969]], "relaxed_in": "r²SCAN+rVV10", "before_relaxation": {"source": "a calculated one from the Alexandria database", "space_group": "P4/nbm", "origin_choice": 2, "cell": {"a": 7.04, "c": 9.762}, "sites": [["Cs", "2a", 0.25, 0.25, 0], ["La", "2b", 0.25, 0.25, 0.5], ["Te", "8m", 0.1079, 0.8921, 0.3]]}}, "notes_on_the_results": {"notes": ["Through its 8 Te, La shares edges with 4 La. That count leaves out Cs.", "The relaxed crystal is itself among the listed phases, one built by analogy with a form of CsGdTe₄.", "No moments survive from a start with parallel spins.", "The band gap is indirect, from Γ to a point near k = (0.27, 0.27, 0). The least direct gap lies at Γ. Here k is in the reciprocal axes of the conventional cell."], "on_the_method": {"known_error": "On compounds with a large volume per atom in our tests, it missed measured formation enthalpies by 0.06 eV per atom and volumes by 1.7% on average. Its competing phases and elements may have used any of our builds. Put on one zero, their energies agreed within 0.13 meV per atom in nine of ten, but about one magnetic run in fifty ended in another state."}}, "run_times": {"relaxation_and_ground_state": ["The learned potential PET-MAD, first guess at the structure, which DFT may not use (12 atoms): 13 s on 4 vCPUs (Intel Xeon).", "r²SCAN+rVV10 single point, 3 runs (12 atoms): from 14 s (36 k-points) to 27 s (128 k-points) on 4 vCPUs (Intel Xeon), summing to 67 s.", "r²SCAN+rVV10 relaxation, 2 runs (12 atoms): 11 s (36 k-points, 8 steps) and 11 s (96 k-points, 2 steps) on 16 vCPUs (Intel Xeon).", "r²SCAN+rVV10 single point with band energies (12 atoms, 64 k-points, bands at 39 k-points): 12 s on 16 vCPUs (Intel Xeon).", "r²SCAN+rVV10 single point with band energies, 3 runs (12 atoms, 64 k-points): from 20 s (bands at 7 k-points) to 27 s (bands at 15 k-points) on 4 vCPUs (Intel Xeon), summing to 72 s.", "r²SCAN+rVV10+SOC single point with band energies (12 atoms, 36 k-points, bands at 11 k-points): 31 s on 16 vCPUs (Intel Xeon).", "Together these used 27 vCPU-minutes."]}}